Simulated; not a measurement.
{"property": "hyperfine couplings of a paramagnetic defect, as ESR and ENDOR would see them", "host": "α-quartz SiO₂", "formula": "SiO2", "defect": "Sn on a site of Si next to a vacancy of O", "symbol": "Sn_Si–v_O", "charge": 1, "spin_S": "1/2", "method": "Every coupling is calculated by DFT, and not measured, in the plane-wave PAW program VASP 6.6.1 (a patched build), with the tensors as in Szász, Hornos, Marsman and Gali (Phys. Rev. B 88, 075202). Each is under its method's name: the screened hybrid HSE06; DD-PBE0, an unscreened hybrid with a share of 1/ε∞ = 0.417 of exact exchange (with ε∞ from r²SCAN in our DFT code); the meta-GGA r²SCAN; or the GGA PBEsol. With less exact exchange a trapped carrier tends to spread further. The cell has 144 sites, on r²SCAN's lattice from our DFT code, with the Γ point alone, a cutoff of 400 eV and the PAW files O, Si_GW and Sn_d_GW. The starting structure and the spin came from an earlier search over sites, shapes and spins, in r²SCAN and HSE06 in our DFT code. HSE06 relaxed it at that spin, aiming at forces under 0.05 eV/Å. Each method was then made self-consistent at that one structure and spin, from HSE06's orbitals. The contact term includes VASP's perturbative term for the core's polarisation at O, which VASP finds with a GGA's potential in every method. It leaves out the frozen core's polarisation at Si and Sn. The calculation is scalar-relativistic, with no spin–orbit coupling, and so has no g shift and no orbital term. It has no vibrations either. Nuclear spins, moments and abundances are from EasySpin's table, after Stone (IAEA INDC(NDS)-0658 and 0650).", "lab_check": "For nuclei other than transition-metal guests' own, the method passed its check against 73 measured couplings of 45 centres: HSE06's median error in a coupling's size was 7%, with 65 within 30%. DD-PBE0's was 7%, r²SCAN's 10% and PBEsol's 19%. HSE06's median error in 16 measured quadrupole couplings' sizes was 8%, and 58 of 71 centres had the point group of their source's model. Signs weren't checked, and many of the measured values were read from abstracts or from others' tables. Another 8 measured centres have no finished calculation.", "known_error": "In tests in HSE06 on a few centres, the largest coupling of the atom with the most spin changed by up to 7% in a cell twice as large (5 centres, in SiC, AlN, Si₃N₄ and HfO₂), by up to 3% with a higher cutoff and finer grids (9 centres), and by under 1% when relaxed further (10). In the first two of those tests, weaker couplings changed by up to 11% and 6%. All of those were at the Γ point. For five more centres in smaller cells of InGaZnO₄, In₂O₃ and ZnO, three of them at a mean-value point, the higher cutoff and finer grids changed none by over 4%. In narrower gaps the spin reaches further, and the errors are larger: for Se⁺ in Si, in PBEsol, 512 sites on a mesh changed the nearest Si's coupling by about 20%, and a weaker one by over a factor of two. Each PAW file was tested on a few small radicals or free ions, against all-electron X2C in PySCF in the same functional, with the coupling's operator by our own code. Each isotope below has VASP's error in a for the worst test with s-like spin, and for the worst with pure p or d spin, whose a comes from polarisation alone, where there was such a test. Those errors are percentages of the all-electron HSE06 value, and a positive one lies on the side away from zero. With p or d spin, much of r²SCAN's and PBEsol's difference from HSE06 in a is this error in the core's treatment, so b and the atoms' spins compare the functionals more fairly. The field gradients weren't tested in that way. Quadrupole couplings of B, Zn, Ga, Ge and In may be somewhat off. Searching 61 defects again, with three times the random moves, found a lower state at 7 of their 183 stable charges (4%).", "definitions": "Couplings are for H = S·A·I, with the state's whole spin S, and include the sign of the isotope's magnetic moment. The isotropic part a is the contact term. The axial part b is half of the dipolar principal value of largest size, so an axial tensor has a + 2b along its axis and a − b across it. At g = 2, 28.0 MHz splits a line by 1 mT. Vzz is the electric field gradient's principal value of largest size, and η is |Vxx − Vyy|/|Vzz|. In the methods other than HSE06, b and Vzz are from the principal values whose axes lie nearest to HSE06's. An atom's spin is the net spin, in electrons, of all the space that is nearer to it than to any other atom, so a vacancy's is shared among its neighbours. The parts by angular momentum are those within its PAW sphere, which misses much of a diffuse orbital and can take in some of a neighbour's. Places are in Å from the defect's middle. They and the axes are in the Cartesian frame of the primitive cell below. A small v is a vacancy.", "notes": ["In the search this charge was never the lowest, at any Fermi level in the gap, so it would be seen only out of equilibrium, as after light or irradiation."], "structure_in_HSE06": {"in_words": "One Si lies between the sites, with 4 O at 1.58 to 1.81 Å. One Sn lies 0.35 Å from a 4-fold site of Si, with 3 O at 1.93 to 1.95 Å. A 4-fold site of Si is empty, 1.39 Å from the Si and 2.75 Å from the Sn. A 2-fold site of O is empty, 3.01 Å from the Si and 1.27 Å from the Sn. The two empty sites are 1.62 Å apart. Those two atoms are 4.13 Å apart. A host's atom between the sites, with an empty site beside it, has sometimes just swung aside, with its bonds whole.", "atoms_as_element_x_y_z_spin": ["Si 1.51 -0.50 1.41 0.00", "Sn -1.59 0.22 -1.23 0.62", "O 2.21 -0.42 0.00 0.01", "O 0.35 -1.58 1.42 0.01", "O 0.92 0.90 1.91 0.01", "O 2.80 -0.86 2.62 0.00", "O -2.45 1.82 -1.88 0.07", "O -2.88 -0.43 0.06 0.08", "O -1.91 -1.03 -2.69 0.12"]}, "spin_on_all_atoms_by_element": {"HSE06": {"O": 0.36, "Si": 0.02, "Sn": 0.62}, "DD-PBE0": {"O": 0.34, "Si": 0.01, "Sn": 0.65}, "r²SCAN": {"O": 0.37, "Si": 0.02, "Sn": 0.61}, "PBEsol": {"O": 0.41, "Si": 0.02, "Sn": 0.57}}, "isotopes": {"¹¹⁹Sn": {"I": "1/2", "γ/2π_MHz/T": -15.966, "natural_abundance_percent": 8.59, "tests_on_radicals": {"with s-like spin": {"all_electron_a_in_HSE06_MHz": -4108, "VASP's_error_percent": {"HSE06": -2, "r²SCAN": -3, "PBEsol": 4}}, "with pure p spin": {"all_electron_a_in_HSE06_MHz": -1134, "VASP's_error_percent": {"HSE06": -9, "r²SCAN": -22, "PBEsol": 8}}, "VASP's_error_in_b_in_HSE06_percent": 0}}, "²⁹Si": {"I": "1/2", "γ/2π_MHz/T": -8.465, "natural_abundance_percent": 4.6832, "tests_on_radicals": {"with s-like spin": {"all_electron_a_in_HSE06_MHz": -416, "VASP's_error_percent": {"HSE06": 1, "r²SCAN": -5, "PBEsol": 2}}, "with pure p spin": {"all_electron_a_in_HSE06_MHz": -145, "VASP's_error_percent": {"HSE06": 3, "r²SCAN": -15, "PBEsol": 8}}, "VASP's_error_in_b_in_HSE06_percent": -1}}, "¹⁷O": {"I": "5/2", "γ/2π_MHz/T": -5.774, "Q_barn": -0.0256, "natural_abundance_percent": 0.038, "tests_on_radicals": {"with s-like spin": {"all_electron_a_in_HSE06_MHz": -275, "VASP's_error_percent": {"HSE06": 3, "r²SCAN": 15, "PBEsol": 6}}, "with pure p spin": {"all_electron_a_in_HSE06_MHz": -58.8, "VASP's_error_percent": {"HSE06": 5, "r²SCAN": 69, "PBEsol": 19}}, "VASP's_error_in_b_in_HSE06_percent": 2}}}, "about_the_shells": "No symmetry was imposed on the runs. The approximate point group has those of the crystal's operations that keep the nearby atoms within 0.07 Å (0.2 Å in a flexible network, if its bonds match), and the main spins and their couplings within 15%, in HSE06 or on a mesh if one was run. Spins and tensors are averaged over it, since the supercell and its k-point often have less symmetry than the defect. Where they split like nuclei by more than that, the group found is too low. A shell is the nuclei of one element that lie about as far from the defect's middle and whose principal values match within about 5% of the largest, by symmetry or by chance. Its values are their mean, and its place, neighbours and axis are those of one of them. Only the defect's own atoms, those with the most spin and the most strongly coupled are given, and none that lies nearly as close to the defect's image in the next cell. The values are for one frozen structure, whose spin can be gathered on fewer atoms than ESR finds. A real centre that hops or tunnels between like distortions shows their average, and one on another of the host's sites may differ.", "approximate_point_group": "C1", "shells": [{"nucleus": "¹¹⁹Sn", "count": 1, "role": "the defect's own and the one with the most spin in HSE06", "place_Å": "-1.59 0.22 -1.23", "neighbours": "3 O at 1.93 to 1.95 Å", "spin_on_each_atom": {"HSE06": 0.625, "DD-PBE0": 0.651, "r²SCAN": 0.611, "PBEsol": 0.572}, "spin_in_its_sphere_in_HSE06": {"s": 0.275, "p": 0.186, "d": 0.004, "f": 0.011}, "isotropic_a_MHz": {"HSE06": -13109, "DD-PBE0": -13483, "r²SCAN": -13605, "PBEsol": -12338}, "axial_b_MHz": {"HSE06": -359, "DD-PBE0": -376, "r²SCAN": -343, "PBEsol": -319}, "principal_values_in_HSE06_MHz": [-13827, -12758, -12741], "axis_of_b_in_HSE06": "0.93 0.11 0.36"}, {"nucleus": "²⁹Si", "count": 1, "role": "the defect's own", "place_Å": "1.50 -0.50 1.41", "from_the_nearest_atom_with_the_most_spin_Å": 4.13, "neighbours": "4 O at 1.58 to 1.81 Å", "spin_on_each_atom": {"HSE06": 0.001, "DD-PBE0": 0.001, "r²SCAN": 0.001, "PBEsol": 0.002}, "isotropic_a_MHz": {"HSE06": 0.47, "DD-PBE0": 0.56, "r²SCAN": 0.44, "PBEsol": 0.32}, "axial_b_MHz": {"HSE06": -0.31, "DD-PBE0": -0.31, "r²SCAN": -0.33, "PBEsol": -0.32}, "principal_values_in_HSE06_MHz": [0.78, 0.77, -0.16], "axis_of_b_in_HSE06": "0.69 -0.22 0.69"}, {"nucleus": "¹⁷O", "count": 1, "place_Å": "-2.88 -0.43 0.06", "from_the_nearest_atom_with_the_most_spin_Å": 1.94, "neighbours": "1 Si at 1.60 Å and 1 Sn at 1.94 Å", "spin_on_each_atom": {"HSE06": 0.077, "DD-PBE0": 0.072, "r²SCAN": 0.079, "PBEsol": 0.087}, "spin_in_its_sphere_in_HSE06": {"s": 0.009, "p": 0.061}, "isotropic_a_MHz": {"HSE06": -74.2, "DD-PBE0": -76.3, "r²SCAN": -76.0, "PBEsol": -71.0}, "core's_part_of_a_in_HSE06_MHz": 8.85, "axial_b_MHz": {"HSE06": -12.6, "DD-PBE0": -11.8, "r²SCAN": -13.1, "PBEsol": -13.5}, "principal_values_in_HSE06_MHz": [-99.4, -62.0, -61.3], "axis_of_b_in_HSE06": "0.85 0.47 -0.23", "quadrupole_coupling_eQVzz/h_MHz": {"HSE06": -5.99, "DD-PBE0": -6.03, "r²SCAN": -5.71, "PBEsol": -5.78}, "η_in_HSE06": 0.28}, {"nucleus": "¹⁷O", "count": 1, "place_Å": "-2.45 1.82 -1.88", "from_the_nearest_atom_with_the_most_spin_Å": 1.93, "neighbours": "1 Si at 1.60 Å and 1 Sn at 1.93 Å", "spin_on_each_atom": {"HSE06": 0.069, "DD-PBE0": 0.064, "r²SCAN": 0.07, "PBEsol": 0.078}, "spin_in_its_sphere_in_HSE06": {"s": 0.008, "p": 0.056}, "isotropic_a_MHz": {"HSE06": -63.8, "DD-PBE0": -66.7, "r²SCAN": -63.9, "PBEsol": -58.5}, "core's_part_of_a_in_HSE06_MHz": 8.13, "axial_b_MHz": {"HSE06": -11.6, "DD-PBE0": -10.9, "r²SCAN": -12.0, "PBEsol": -12.5}, "principal_values_in_HSE06_MHz": [-86.9, -52.5, -51.9], "axis_of_b_in_HSE06": "0.82 -0.53 0.21", "quadrupole_coupling_eQVzz/h_MHz": {"HSE06": -5.84, "DD-PBE0": -5.88, "r²SCAN": -5.54, "PBEsol": -5.63}, "η_in_HSE06": 0.34}, {"nucleus": "¹⁷O", "count": 1, "place_Å": "-1.91 -1.03 -2.69", "from_the_nearest_atom_with_the_most_spin_Å": 1.95, "neighbours": "1 Si at 1.60 Å and 1 Sn at 1.95 Å", "spin_on_each_atom": {"HSE06": 0.12, "DD-PBE0": 0.111, "r²SCAN": 0.123, "PBEsol": 0.133}, "spin_in_its_sphere_in_HSE06": {"s": 0.004, "p": 0.106}, "isotropic_a_MHz": {"HSE06": -24.3, "DD-PBE0": -28.9, "r²SCAN": -27.8, "PBEsol": -18.5}, "core's_part_of_a_in_HSE06_MHz": 17.7, "axial_b_MHz": {"HSE06": -21.7, "DD-PBE0": -20.6, "r²SCAN": -22.2, "PBEsol": -22.5}, "principal_values_in_HSE06_MHz": [-67.6, -2.76, -2.5], "axis_of_b_in_HSE06": "0.64 0.40 0.65", "quadrupole_coupling_eQVzz/h_MHz": {"HSE06": -5.38, "DD-PBE0": -5.44, "r²SCAN": -5.12, "PBEsol": -5.16}, "η_in_HSE06": 0.75}, {"nucleus": "²⁹Si", "count": 1, "place_Å": "-4.37 -0.11 0.53", "from_the_nearest_atom_with_the_most_spin_Å": 3.31, "neighbours": "4 O at 1.60 to 1.62 Å", "spin_on_each_atom": {"HSE06": 0.007, "DD-PBE0": 0.006, "r²SCAN": 0.007, "PBEsol": 0.008}, "spin_in_its_sphere_in_HSE06": {"s": 0.003, "p": 0.004, "d": 0.002}, "isotropic_a_MHz": {"HSE06": -22.9, "DD-PBE0": -21.1, "r²SCAN": -23.9, "PBEsol": -26.0}, "axial_b_MHz": {"HSE06": -2.06, "DD-PBE0": -1.97, "r²SCAN": -2.07, "PBEsol": -2.15}, "principal_values_in_HSE06_MHz": [-27.1, -20.9, -20.8], "axis_of_b_in_HSE06": "0.85 -0.39 -0.34"}, {"nucleus": "²⁹Si", "count": 1, "place_Å": "-3.42 2.22 -3.09", "from_the_nearest_atom_with_the_most_spin_Å": 3.29, "neighbours": "4 O at 1.60 to 1.62 Å", "spin_on_each_atom": {"HSE06": 0.005, "DD-PBE0": 0.005, "r²SCAN": 0.005, "PBEsol": 0.006}, "spin_in_its_sphere_in_HSE06": {"s": 0.002, "p": 0.004, "d": 0.002}, "isotropic_a_MHz": {"HSE06": -16.8, "DD-PBE0": -16.0, "r²SCAN": -16.9, "PBEsol": -17.6}, "axial_b_MHz": {"HSE06": -1.85, "DD-PBE0": -1.78, "r²SCAN": -1.84, "PBEsol": -1.9}, "principal_values_in_HSE06_MHz": [-20.5, -15.0, -14.9], "axis_of_b_in_HSE06": "0.49 -0.22 0.84"}, {"nucleus": "¹⁷O", "count": 1, "place_Å": "0.59 0.90 -3.68", "from_the_nearest_atom_with_the_most_spin_Å": 3.35, "neighbours": "2 Si at 1.62 to 1.63 Å", "spin_on_each_atom": {"HSE06": 0.015, "DD-PBE0": 0.015, "r²SCAN": 0.016, "PBEsol": 0.017}, "spin_in_its_sphere_in_HSE06": {"s": 0.001, "p": 0.006}, "isotropic_a_MHz": {"HSE06": -6.23, "DD-PBE0": -6.3, "r²SCAN": -7.57, "PBEsol": -6.18}, "core's_part_of_a_in_HSE06_MHz": 0.84, "axial_b_MHz": {"HSE06": -1.35, "DD-PBE0": -1.27, "r²SCAN": -1.63, "PBEsol": -1.49}, "principal_values_in_HSE06_MHz": [-8.92, -4.89, -4.88], "axis_of_b_in_HSE06": "-0.46 -0.29 0.84", "quadrupole_coupling_eQVzz/h_MHz": {"HSE06": -5.27, "DD-PBE0": -5.36, "r²SCAN": -5.03, "PBEsol": -4.99}, "η_in_HSE06": 0.37}], "agreement_between_methods": {"about": "Each is against HSE06. The overlap is 1 − Σ|s − s′|/Σ(|s| + |s′|) over all atoms, and is 1 where their spins are the same. The counts and the mean are over the shells above that have a principal value of 5 MHz or more in HSE06, and the mean is of the changes' sizes, in the principal value whose axis lies nearest to that of HSE06's largest.", "DD-PBE0": {"overlap_of_the_atoms'_spins": 0.97, "shells_with_the_same_sign_of_a": "7 of 7", "same_strongest_shell": true, "mean_change_in_the_largest_principal_value_percent": 3}, "r²SCAN": {"overlap_of_the_atoms'_spins": 0.99, "shells_with_the_same_sign_of_a": "7 of 7", "same_strongest_shell": true, "mean_change_in_the_largest_principal_value_percent": 6}, "PBEsol": {"overlap_of_the_atoms'_spins": 0.95, "shells_with_the_same_sign_of_a": "7 of 7", "same_strongest_shell": true, "mean_change_in_the_largest_principal_value_percent": 5}}, "host_crystal": {"space_group": "P3_221", "primitive_cell_Å": ["4.9192 0.0000 0.0000", "-2.4596 4.2602 0.0000", "0.0000 0.0000 5.4160"], "supercell_matrix": [[-2, 1, 0], [-2, -3, 0], [2, 1, 2]], "nearest_image_Å": 13}, "run_times": ["a rough start in PBEsol or PBEsol+U, an HSE06 relaxation, and the couplings in HSE06 and then in the three other methods, in VASP (143 atoms): 4,281 s on 16 vCPUs (AMD EPYC)."]}